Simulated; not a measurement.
{"property": "capture of carriers at a defect's level", "host": "β-Si₃N₄", "formula": "Si3N4", "space_group": "P6_3/m", "defect": "Al on a site of Si next to Al on a site of Si", "symbol": "Al_Si–Al_Si", "level": "(0/-1)", "series": ["Capture at the levels of Al_Si–Al_Si in β-Si₃N₄", "Capture at the (0/-1) level of Al_Si in β-Si₃N₄, alone and with a neighbouring defect"], "method": "Every value is calculated by DFT, and not measured, in our plane-wave PAW DFT code. Each is under its method's name: the screened hybrid HSE06; DD-r²SCAN, which is r²SCAN with a share of 1/ε∞ = 0.248 of unscreened exact exchange; the middle-range hybrid HISS; or plain r²SCAN, whose gap is too narrow. The cell has 168 sites, on r²SCAN's lattice, with one mean-value k-point and smooth cutoffs centred on 480 eV (HSE06 and HISS) and 510 eV (DD-r²SCAN and r²SCAN). Each charge's start came from a search of many sites, shapes and spins in r²SCAN and HSE06, on an earlier build. HSE06 relaxed those starts. To find two states that a downhill path joins, one charge's structure is then given the other charge and relaxed. Each method relaxed both states at those spins, and followed each along the line through the minima, with closed shells kept unpolarised. Lower electronic states were searched for at both minima's structures, and not at the other points. The points take a looser SCF tolerance than the default, which moved a test's energy by under 0.2 meV. Where the carrier leaves its orbital on the defect, the difference of the two curves is extended as a straight line. Levels have Kumagai and Oba's correction (Phys. Rev. B 89, 195205), and count from that method's own band edges. The ions beyond the cell are added, as a second vibration that a point charge displaces, to the relaxation energies, Huang–Rhys factors, light, barriers and cross-sections. Cross-sections follow Alkauskas, Yan and Van de Walle (Phys. Rev. B 90, 075202), on each method's anharmonic curves. All take HSE06's electron–phonon coupling with the bands within 26 meV of the edge, uncorrected for the cell's charge, and a point charge's Sommerfeld factor at HSE06's harmonic mean mass. That analysis is by our own code. There is no spin–orbit coupling, dispersion term, vibrational entropy or narrowing of the gap by vibrations.", "lab_check": {"result": "This kind missed most of the marks that were set before it was compared with measurements. Only its levels passed. The figures are HSE06's, mostly for Si, Ge and GaN, and no gate oxide or silicon nitride was checked.", "levels": "Passed in HSE06 and DD-r²SCAN, and missed in the other two. 55 of 57 were found, and missed by 0.13 eV on average (10% of the gap), and by up to 0.67. DD-r²SCAN's missed by 0.13, HISS's by 0.18 and r²SCAN's by 0.28. Differences within a host missed by 0.14 eV, which is 90% of their mean size, though those over 0.2 eV had the right sign in 93% of pairs. The only three in oxides (Ga₂O₃ and ZnO) were all about 0.4 eV too shallow (34 to 71% of their depth). HSE06's gaps of GaN and AlN are 8% too narrow, and the other hybrids' 5 to 16% too wide. Oxides' gaps may be further off.", "relaxation_energies": "Missed. 20 were too large by 0.17 eV on average (53% of the measured mean), as an offset and not a factor, and the other hybrids' were larger still. In GaN about 0.07 eV of that comes from how the measured ones are defined. Changes within a host were good to 28%, and those over 0.1 eV had the right sign in 96% of pairs. Ten phonon energies were 37% too low, largely as they leave out the ions beyond the cell.", "light": "Missed. All 16 energies were too low, by 0.45 eV on average (17%; DD-r²SCAN's missed by 12% and HISS's by 11%) and by up to 1.3 in ZnO, though changes over 0.2 eV within a host all had the right sign. Ten widths in GaN were within 11% on average, but their order was unreliable.", "cross_sections": "Missed badly. 30 of 44 got a value. The 16 that release under three times their relaxation energy were off by a median factor of 10, and by up to 10⁵. The other 14 were off by a median factor of about 6,000, and by up to 10¹⁰ or more, nearly all too low, as were all 7 at attractive centres.", "barriers": "Missed. The cross-sections' own had a value for only 11, which missed by 0.02 eV on average, or as much as their size. Of the 16 classical barriers on the curves, 8 were under 0.1 eV, and the rest were 0.12 to 2.3 eV. So a high barrier or a small cross-section here doesn't show that the real capture is slow."}, "known_error": "A random sample, of 69 levels of 25 defects, was repeated in HSE06 in a cell about twice as large, at one k-point. In gaps over 2 eV the levels moved by 0.3% of the gap on average, the relaxation energies by 1.5% of their mean and the barriers by 5% of theirs. In narrower gaps those were 1.3%, 7% and 27%, the last mostly in a few cases. Cross-sections typically moved under twofold, but at worst by over 10⁵ (in Ge). By the later, fuller set of those repeats, about one in nine distances between the minima, and one in seven Huang–Rhys factors, moved by 10% or more. Searching 26 crossings in all coordinates changed their barriers by about 20% of their mean, and lowered 5 by over 0.1 eV. In a small cell, VASP's HSE06 repeated 172 sums of the two relaxation energies to 0.3% of their mean in the wider gaps, and to 0.5% in the narrower. In one more it ended in another electronic state, and was 55% higher. A barrier that rests on an extended curve is rough. Searching 61 defects again, with three times the random moves, found a lower state at 7 of their 183 stable charges (4%).", "definitions": "Q is the mass-weighted distance along the straight line from the higher charge's minimum (x = 0) to the lower's (x = 1). A charge's relaxation energy is its energy at the other's structure above its own minimum. Its phonon energy is from the cell's curvature along Q about that minimum, and its Huang–Rhys factor counts the phonons in its relaxation. A barrier on the curves is the least classical energy at which the two states meet, with the carrier at its band's edge. Tunnelling or a crossing off the line can make a real activation energy far lower, and a repulsive centre's field adds to it. Marcus's is (released − λ)²/4λ, for the mean relaxation energy λ, where the two are within twofold. A capture is inverted if it releases more than the final charge's relaxation energy. Light's energies are vertical ones, between the level and that band's edge. They're given where they lie in the gap and both charges keep the carrier on the defect, and don't show that it glows. A width is at half height, for a Gaussian. It takes one vibration along the line for all those in the cell, and so is narrower than they would give wherever soft and stiff ones both take part. A cross-section is for direct capture by many phonons alone, into one final structure, and is the coefficient over √(3kT/m), with the density-of-states mass. It leaves out capture through excited or hydrogen-like states, other vibrations, Auger capture and light, so a real one can be far larger. The carrier is taken to be in its band, though many oxides trap holes by themselves. A host's atom between the sites, with an empty site beside it, has sometimes just swung aside by about 1 Å, with its bonds whole. A small v is a vacancy.", "notes_with_values_in_HSE06_unless_they_name_another_method": ["Some of these results are doubtful; see the notes after them."], "band_gap_eV": {"HSE06": 5.77, "DD-r²SCAN": 6.95, "HISS": 6.62, "r²SCAN": 4.99}, "level_above_valence_band_eV": {"HSE06": 0.52, "DD-r²SCAN": 0.72, "HISS": 0.8, "r²SCAN": -0.34}, "distance_between_the_minima_u½Å": {"HSE06": 3.87, "DD-r²SCAN": 3.84, "HISS": 3.93, "r²SCAN": 3.74}, "longest_move_of_an_atom_Å": {"HSE06": 0.73, "DD-r²SCAN": 0.72, "HISS": 0.73, "r²SCAN": 0.7}, "part_of_each_relaxation_energy_from_ions_beyond_the_cell_eV": 0.21, "states": [{"charge": 0, "net_spin_μB": 0, "structure_in_HSE06": "One Al lies on a 4-fold site of Si, with 4 N at 1.80 to 1.98 Å. One Al lies on a 4-fold site of Si, with 4 N at 1.80 to 1.98 Å. Those two atoms are 3.14 Å apart. Of the host's other atoms, these have drawn together: N–N from 2.91 to 1.59 Å.", "relaxation_is_a_rough_one_from_an_extended_curve_in": "r²SCAN", "relaxation_energy_eV": {"HSE06": 1.12, "DD-r²SCAN": 1.26, "HISS": 1.7, "r²SCAN": 0.92}, "phonon_energy_meV": {"HSE06": 84, "DD-r²SCAN": 81, "HISS": 90, "r²SCAN": 69}, "Huang_Rhys_factor": {"HSE06": 12.0, "DD-r²SCAN": 15.0, "HISS": 18.0, "r²SCAN": 12.0}}, {"charge": -1, "net_spin_μB": 1, "structure_in_HSE06": "One Al lies on a 4-fold site of Si, with 4 N at 1.82 to 1.87 Å. One Al lies on a 4-fold site of Si, with 4 N at 1.82 to 1.87 Å. Those two atoms are 3.16 Å apart.", "relaxation_energy_eV": {"HSE06": 3.97, "DD-r²SCAN": 4.25, "HISS": 4.52, "r²SCAN": 3.79}, "phonon_energy_meV": {"HSE06": 37, "DD-r²SCAN": 41, "HISS": 42, "r²SCAN": 37}, "Huang_Rhys_factor": {"HSE06": 100.0, "DD-r²SCAN": 100.0, "HISS": 100.0, "r²SCAN": 97.0}}], "electron_capture": {"reaction": "Al_Si–Al_Si(0) + e⁻ → Al_Si–Al_Si(-1)", "centre": "neutral", "energy_released_eV": {"HSE06": 5.24, "DD-r²SCAN": 6.23, "HISS": 5.82, "r²SCAN": 5.32}, "barrier_rests_on_an_extended_curve_in": "r²SCAN", "barrier_on_the_curves_eV": {"r²SCAN": "0.3 to 0.5, by where the extension begins"}, "emitted_light_eV": {"HSE06": 1.28, "DD-r²SCAN": 1.97, "HISS": 1.3, "r²SCAN": 1.53}, "its_width_at_0_K_eV": {"HSE06": 0.88, "DD-r²SCAN": 1.0, "HISS": 0.92, "r²SCAN": 1.02}, "doubts_on_the_cross_section": "In HSE06, DD-r²SCAN and HISS the curves cross close to the minimum at which the coupling was taken, where a coupling that is linear in the move vanishes, so the cross-section may be off tenfold or more, mostly by being too small.", "direct_multiphonon_cross_section_at_300_K_cm²": {"HSE06": 9.9e-19, "DD-r²SCAN": 4.7e-21, "HISS": 9.3e-19}, "its_range_among_the_hybrids_in_decades": 2.3, "in_HSE06": {"coupling_eV_per_u½Å": 0.04, "coupling_taken_at": "Al_Si–Al_Si(0)", "Sommerfeld_factor_at_300_K": 1.0, "coefficient_at_300_K_cm³_per_s": 1.4e-11, "cross_section_cm²": {"150 K": 1.2e-18, "450 K": 1.2e-18}, "its_activation_energy_near_300_K_eV": 0.0}}, "hole_capture": {"reaction": "Al_Si–Al_Si(-1) + h⁺ → Al_Si–Al_Si(0)", "centre": "attractive", "energy_released_eV": {"HSE06": 0.52, "DD-r²SCAN": 0.72, "HISS": 0.8, "r²SCAN": -0.34}, "barrier_rests_on_an_extended_curve_in": "HSE06, DD-r²SCAN and r²SCAN", "absorbed_light_that_frees_the_carrier_eV": {"HSE06": 4.49, "DD-r²SCAN": 4.98, "HISS": 5.32, "r²SCAN": 3.45}, "doubts_on_the_cross_section": "An attractive centre often captures much faster through its hydrogen-like states.", "direct_multiphonon_cross_section_at_300_K_cm²": {"HSE06": 7.8e-20, "DD-r²SCAN": 9.5e-18, "HISS": 9.6e-21, "r²SCAN": 2.9e-22}, "its_range_among_the_hybrids_in_decades": 3.0, "in_HSE06": {"coupling_eV_per_u½Å": 0.031, "coupling_taken_at": "Al_Si–Al_Si(0)", "Sommerfeld_factor_at_300_K": 21.0, "coefficient_at_300_K_cm³_per_s": 9e-13, "cross_section_cm²": {"150 K": 1.4e-24, "450 K": 4.7e-18}, "its_activation_energy_near_300_K_eV": 0.31}}, "agreement_between_methods": {"the_level_lies": {"in the gap's lower half": "HSE06, DD-r²SCAN and HISS", "outside the gap": "r²SCAN"}, "the_lower_barrier_on_the_curves_is": {"the hole's": "HSE06 and DD-r²SCAN", "neither, within 0.05 eV or both too high": "HISS"}, "the_electron's_capture_is": {"inverted": "HSE06, DD-r²SCAN, HISS and r²SCAN"}, "the_hole's_capture_is": {"not inverted": "HSE06, DD-r²SCAN, HISS and r²SCAN"}, "range_of_λ_among_the_hybrids_as_percent_of_its_mean": 20}, "atoms_in_HSE06": {"orbital_that_takes_the_carrier": "By Löwdin's projections at x = 0.43 and one k-point, which can make like atoms differ, it has 46% on N7 (mostly p) and 32% on N8 (mostly p), and 4% on the half of the atoms that is furthest from the defect.", "bonds_and_near_distances_that_change_most_Å_from_0_to_-1": ["N7–N8 1.589 → 2.841", "Si2–N8 1.948 → 1.754", "Si1–N8 1.938 → 1.754", "Si4–N8 1.890 → 1.737", "N7–Al1 1.978 → 1.869", "Si3–N7 1.842 → 1.733"], "columns": "atom | place at x = 0, in Å from the defect's middle | move to x = 1, in Å | moments at x = 0 and 1, in μB | Bader charges likewise", "nearest_atoms": ["Al1 | -0.60 1.45 0.00 | 0.00 0.00 0.05 | 0.00 0.03 | 2.50 2.51", "Al2 | 0.60 -1.45 0.00 | 0.01 -0.01 0.04 | 0.00 0.03 | 2.50 2.51", "N1 | -0.26 -2.00 -1.48 | 0.01 0.09 -0.01 | 0.00 0.01 | -2.40 -2.41", "N2 | -0.66 2.47 -1.49 | 0.09 -0.06 -0.01 | 0.00 0.01 | -2.40 -2.40", "N3 | -1.99 0.28 0.05 | -0.03 0.03 0.00 | 0.00 0.00 | -2.40 -2.41", "N4 | 2.29 -2.10 0.05 | 0.00 -0.04 0.00 | 0.00 0.00 | -2.40 -2.41", "N5 | -0.53 2.38 1.56 | -0.04 0.03 0.04 | 0.00 0.01 | -2.40 -2.40", "N6 | -0.24 -1.87 1.56 | 0.00 -0.04 0.03 | 0.00 0.01 | -2.41 -2.41", "N7 | 0.92 0.38 -0.68 | 0.01 0.01 0.73 | 0.00 0.65 | -1.60 -1.80", "Si1 | 0.62 -1.50 -2.80 | -0.01 0.10 -0.06 | 0.00 0.01 | 3.15 3.19", "Si2 | -0.64 1.46 -2.80 | 0.08 -0.06 -0.06 | 0.00 0.01 | 3.15 3.19", "N8 | 0.87 0.35 -2.27 | -0.04 -0.01 -0.52 | 0.00 0.07 | -1.64 -2.34", "Si3 | 2.51 1.06 -0.06 | 0.01 0.01 0.11 | 0.00 0.04 | 3.16 3.19", "N9 | 0.82 0.34 2.85 | 0.01 0.01 0.03 | 0.00 0.07 | -2.39 -2.34", "N10 | 3.42 0.65 -1.44 | -0.12 -0.06 0.03 | 0.00 0.01 | -2.40 -2.39", "Si4 | 2.53 1.08 -2.81 | -0.10 -0.05 -0.04 | 0.00 0.01 | 3.16 3.19"]}, "curves_in_HSE06": {"columns": "x | Q in u½Å | the cell's energy in eV above its own minimum, of Al_Si–Al_Si(0) | of Al_Si–Al_Si(-1). Brackets mark a point that the curve leaves out, as one charge's electrons are changing their state there or before it, and a dash one that wasn't obtained.", "points": ["-0.33 | -1.27 | 2.683 | –", "-0.27 | -1.03 | 1.462 | (6.295)", "-0.19 | -0.75 | 0.623 | 5.362", "-0.15 | -0.58 | 0.339 | 4.965", "0.00 | 0.00 | 0.000 | 3.759", "0.14 | 0.55 | 0.150 | 2.568", "0.29 | 1.11 | 0.437 | 1.586", "0.43 | 1.66 | 0.710 | 0.908", "0.57 | 2.21 | 0.876 | 0.471", "0.71 | 2.77 | (0.923) | 0.200", "0.86 | 3.32 | (0.917) | 0.050", "1.00 | 3.87 | (0.919) | 0.000", "1.24 | 4.80 | (1.055) | 0.149", "1.48 | 5.72 | (1.455) | 0.615", "1.71 | 6.63 | (2.126) | 1.414", "1.95 | 7.55 | (3.055) | 2.619"]}, "host_crystal": {"primitive_cell_Å": ["0.0000 0.0000 -2.9061", "3.8027 -6.5865 0.0000", "-7.6055 0.0000 0.0000"], "supercell_matrix": [[0, 2, 1], [0, 1, -1], [-4, -1, 0]], "nearest_image_Å": 13.2, "means_over_directions_in_r²SCAN": {"optical_permittivity": 4.02, "static_permittivity": 7.75, "mean_longitudinal_optical_phonon_meV": 130}, "masses_of_one_band_and_valley_in_HSE06": {"electron": {"density_of_states": 0.71, "harmonic_mean": 0.47}, "hole": {"density_of_states": 1.0, "harmonic_mean": 0.96}}}, "notes_on_the_results": {"notes_with_values_in_HSE06_unless_they_name_another_method": ["At the other charge's structure Al_Si–Al_Si(0) has a lower electronic state than the one whose values are given: by 0.62 eV in HSE06 (net spin 2 μB), 0.85 eV in DD-r²SCAN (net spin 2 μB) and 0.91 eV in HISS (net spin 2 μB).", "In HSE06 the relaxation energy of Al_Si–Al_Si(0) is from a calculated point that the curves leave out, where the carrier has partly spread. The extended curve passes above it, at 1.94 eV, since the spreading lowers that point and the extension can overshoot, so the hole's barrier is rough.", "In HSE06, DD-r²SCAN, HISS and r²SCAN an atom moves by over 0.6 Å, so one straight vibration describes the change only roughly.", "In DD-r²SCAN the relaxation energy of Al_Si–Al_Si(0) is from a calculated point that the curves leave out, where the carrier has partly spread. The extended curve passes above it, at 1.70 eV, since the spreading lowers that point and the extension can overshoot, so the hole's barrier is rough.", "In HISS the relaxation energy of Al_Si–Al_Si(0) is from a calculated point that the curves leave out, where the carrier has partly spread. The extended curve passes above it, at 2.07 eV, since the spreading lowers that point and the extension can overshoot.", "In r²SCAN the level lies outside the gap, so one of the two charges would give up its carrier to a band.", "In r²SCAN the range of the electron's barrier includes an extension from a point at which two orbitals seem to mix, which tends to be too high."]}, "run_times": ["HSE06 relaxation and search for lower electronic states in our DFT code, 3 runs (168 atoms): 16 to 29 s each on one H100.", "HSE06 in our DFT code: both charges' relaxations, the points of both curves, and the searches for lower electronic states (168 atoms): 144 s on one H100.", "HSE06 relaxation of the perfect supercell, and band edges in the primitive cell, in our DFT code (168 atoms): 27 s on one H200.", "HSE06 electron–phonon couplings with the band edges in our DFT code (168 atoms): 47 s on one H100.", "DD-r²SCAN in our DFT code: both charges' relaxations, the points of both curves, and the searches for lower electronic states (168 atoms): 251 s on one H100.", "DD-r²SCAN relaxation of the perfect supercell, and band edges in the primitive cell, in our DFT code (168 atoms): 17 s on one H200.", "HISS in our DFT code: both charges' relaxations, the points of both curves, and the searches for lower electronic states (168 atoms): 205 s on one H100.", "HISS relaxation of the perfect supercell, and band edges in the primitive cell, in our DFT code (168 atoms): 37 s on one H200.", "r²SCAN in our DFT code: both charges' relaxations, the points of both curves, and the searches for lower electronic states (168 atoms): 495 s on 32 vCPUs (Intel Xeon 6975P-C).", "r²SCAN relaxation of the perfect supercell, and band edges in the primitive cell, in our DFT code (168 atoms): 12 s on 32 vCPUs (AMD EPYC)."]}